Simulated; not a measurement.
{"formula": "LiLaOS", "space_group": "P4/nmm", "property": "band gap", "method": {"name": "HSE06, without phonons or spin–orbit coupling, but for the values that name the coupling", "program": "dft", "known_error": "In our tests on crystals other than halides to which it gave 4 to 6 eV, HSE06 missed 14 measured band gaps by 0.4 eV on average, nearly always too narrow, and 28 edges of absorption by as much, either way."}, "values": {"band_gap_eV": 4.17, "gap_type": "direct", "valence_top_at": "Γ", "conduction_bottom_at": "Γ", "least_direct_gap_eV": 4.17, "band_gap_with_spin_orbit_eV": 4.12}, "structure": {"origin_choice": 2, "cell": {"a": 4.015, "c": 8.755}, "sites": [["Li", "2a", 0.75, 0.25, 0], ["La", "2c", 0.25, 0.25, 0.3573], ["O", "2b", 0.75, 0.25, 0.5], ["S", "2c", 0.25, 0.25, 0.8392]], "relaxed_in": "r²SCAN", "starting_structure": "a calculated one from the Materials Project"}, "ground_state": {"method": "r²SCAN", "program": "dft", "energy_above_hull_meV_per_atom": 0, "band_gap_eV": 3.67, "magnetic_order": "none"}, "notes_on_the_results": {"notes": ["The gap with spin–orbit coupling is HSE06's, less the 0.05 eV that the coupling takes from the gap in r²SCAN on this structure."]}, "run_times": {"this_property": ["HSE06 single point with band energies (8 atoms, 75 k-points, bands at 2 k-points): 9 s on 16 vCPUs (Intel Xeon).", "r²SCAN+SOC single point with band energies (8 atoms, 64 k-points, with a search for the band edges over many further k-points): 8 s on 16 vCPUs (Intel Xeon).", "Together these used 4.5 vCPU-minutes.", "Of these, the runs added for a study of the band edges with spin–orbit coupling (methods run: r²SCAN+SOC) used 2.1 vCPU-minutes.", "A calculation may also rest on runs that weren't added for it."]}}